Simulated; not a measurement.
{"formula": "Sc3SI4Br3", "space_group": "P3m1", "property": "spin–orbit splittings at the band edges", "method": {"name": "r²SCAN with spin–orbit coupling", "program": "dft", "known_error": "In our tests on 11 semiconductors with no atom heavier than tellurium, r²SCAN's split-off energies were typically 5% under the measured ones (in Carrier and Wei, arXiv:cond-mat/0403409), while its gaps are usually too narrow, and its spin splittings have had only one test against measurement (Sakano et al., arXiv:1205.3005)."}, "notes": ["The bands, and so the gap, were made self-consistent with spin–orbit coupling, with no atom moved.", "The remaining notes are on the crystal's structure and ground state.", "The gap of a halide in r²SCAN+rVV10 is typically 25 to 35% too narrow, by our tests.", "With spin–orbit coupling a gap in r²SCAN+rVV10 is usually too narrow, so it needn't be nearer the real one than the gap without."], "caution": "Some of these results are doubtful; see the notes after them.", "structure": {"cell": {"a": 7.929, "c": 6.571}, "sites": [["Sc", "3d", 0.1535, 0.8465, 0], ["S", "1a", 0, 0, 0.2007], ["I", "1b", "1/3", "2/3", 0.7395], ["I", "3d", 0.5017, 0.4983, 0.2445], ["Br", "3d", 0.8405, 0.1595, 0.7609]], "relaxed_in": "r²SCAN+rVV10", "starting_structure": "a calculated one from the Open Quantum Materials Database"}, "values": {"r²SCAN_gap_without_the_coupling_eV": 1.96, "r²SCAN_gap_with_the_coupling_eV": 1.72, "valence_top_at": "Γ", "conduction_bottom_at": "A", "valence_spin_splitting_meV": 0, "valence_spin_splitting_coefficient_α_eV_Å": 0.05, "conduction_spin_splitting_meV": 0, "conduction_spin_splitting_coefficient_α_eV_Å": "under 0.05"}, "ground_state": {"method": "r²SCAN+rVV10", "program": "dft", "energy_above_hull_meV_per_atom": 36, "magnetic_order": "none"}, "notes_on_the_results": {"notes": ["Without the coupling, the valence edge at Γ has three levels within 391 meV. With it, the second pair of levels there lies 168 meV lower than the first, and the third 865 meV lower. The closest fit to one threefold level has a split-off energy of 696 meV. That doesn't count as a value, since levels so far apart may be unrelated, and fit by chance.", "Without the coupling, the conduction edge isn't a threefold level that lies clear of the other bands, so it gets no split-off energy.", "Spins at the valence edge: the band's two branches lie within 1 meV of each other. Near Γ they part by 2αk, with a linear coefficient α of 0.05 eV Å along [0 0 1] and next to nothing across it. The two branches carry next to no spin.", "Spins at the conduction edge: the band's two branches lie within 1 meV of each other. Near A they have no splitting that is linear in k, or one with a coefficient under 0.05 eV Å. The fit gives about 0.018, which is too small to be resolved here."]}, "run_times": {"this_property": ["r²SCAN single point, 2 runs (11 atoms): 11 s (36 k-points) and 22 s (150 k-points) on 4 vCPUs (Intel Xeon).", "r²SCAN single point with band energies, 2 runs (11 atoms, 36 k-points): 42 s (bands at 26 k-points) and 66 s (bands at 51 k-points) on 4 vCPUs (Intel Xeon).", "r²SCAN+SOC single point with band energies (11 atoms, 36 k-points, with a search for the band edges over many further k-points): 31 s on 16 vCPUs (AMD EPYC).", "Together these used 18 vCPU-minutes."]}}